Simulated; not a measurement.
{"formula": "CH3O3PSn", "space_group": "P2_1/c", "property": "refractive index and optical absorption", "method": {"name": "r²SCAN+rVV10 by independent particles, moved to HSE06's gap, without excitons, local fields, phonons or spin–orbit coupling", "program": "dft", "known_error": "In our tests on 54 crystals with direct gaps over 1.2 eV, it missed the refractive index measured below the gap by 3% on average, while Abbe numbers were about a quarter too high, and absorption near the edge was often only half the measured."}, "notes": ["Local fields would lower the index and the absorption most for light polarised perpendicular to its layers. In our tests on four layered semiconductors, that index less the one within the layers was 0.2 to 0.6 too high, so a large birefringence may be half the real one, and a small one many times too small or of the wrong sign.", "Coordinates of k are in the reciprocal axes of the conventional cell.", "The remaining notes are on the crystal's structure and ground state.", "The gap in r²SCAN+rVV10 is typically 20 to 30% too narrow, by our tests."], "structure": {"cell": {"a": 4.56, "b": 15.077, "c": 6.539, "beta": 100.24}, "sites": [["Sn", "4e", 0.0681, 0.1617, 0.2743], ["H", "4e", 0.2978, 0.5372, 0.6154], ["H", "4e", 0.366, 0.0276, 0.7013], ["H", "4e", 0.3891, 0.1047, 0.9106], ["C", "4e", 0.4882, 0.5738, 0.6996], ["P", "4e", 0.3633, 0.6581, 0.8548], ["O", "4e", 0.151, 0.7176, 0.7063], ["O", "4e", 0.2125, 0.6123, 0.0179], ["O", "4e", 0.3613, 0.212, 0.5409]], "relaxed_in": "r²SCAN+rVV10", "starting_structure": "a measured one from the Crystallography Open Database"}, "values": {"refractive_index_at_long_wavelengths": 1.76, "electronic_permittivity": 3.1, "refractive_index_at_589_nm": 1.79, "refractive_index_at_589_nm_by_polarisation": {"along b": 1.79, "at 20° from c": 1.79, "at 30° from a": 1.81}, "birefringence_at_long_wavelengths": 0.02, "birefringence_at_589_nm": 0.024, "abbe_number": 32, "onset_of_direct_absorption_at_1_per_μm_eV": 5.43, "onset_above_band_gap_eV": 0.53, "onset_of_direct_absorption_at_10_per_μm_eV": 5.58, "direct_absorption_at_589_nm_per_μm": 0, "efficiency_of_an_ideal_solar_cell_0.5_μm_thick_by_direct_absorption_percent": 0.0}, "ground_state": {"method": "r²SCAN+rVV10", "program": "dft", "energy_above_hull_meV_per_atom": 0, "magnetic_order": "none"}, "notes_on_the_results": {"notes": ["Every transition is moved up by 0.77 eV, which makes the least direct gap 4.90 eV, as in HSE06. That is also its band gap.", "The transition across r²SCAN+rVV10's least direct gap, at the zone-boundary point k = (0.5, 0, 0), is weak: its Kane energy 2|p|²/m is 0.01 eV, as a mean over polarisations. That is summed over the 2 transitions within about 0.03 eV of the lowest. The first transition at that point whose mean Kane energy is 1 eV or more lies 0.53 eV higher.", "Direct absorption that is under 1 per μm, but can still matter in a thick piece, begins at the least direct gap of 4.90 eV.", "The polarisations' onsets lie close together: their spread, from where one reaches 1 per μm to where all do, is 0.05 eV.", "Up to 12 eV, the mean ε₂, smoothed by 0.1 eV, has peaks of 4.6 at 6.1 eV, 3.1 at 7.6 eV and 2.0 at 9.2 eV.", "The onsets share the error of HSE06's gap. In our tests on crystals other than halides to which it gave 4 to 6 eV, HSE06 missed 14 measured band gaps by 0.4 eV on average, nearly always too narrow, and 28 edges of absorption by as much, either way."]}, "run_times": {"this_property": ["HSE06 single point with band energies (36 atoms, 12 k-points, bands at 7 k-points): 68 s on 16 vCPUs (Intel Xeon).", "r²SCAN+rVV10 single point with independent-particle optics, 2 runs (36 atoms, 48 k-points): 24 s (1 k-point for the optics, 59 empty bands) and 5.5 min (99 empty bands, k·p interpolation between the k-points) on 16 vCPUs (AMD EPYC).", "Together these used 1.9 vCPU-hours."]}}